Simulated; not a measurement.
{"formula": "SrGeOsO6", "space_group": "C2", "property": "relaxed structure and formation energy", "method": {"name": "r²SCAN", "program": "dft", "known_error": "On oxides and halides in our tests, it missed measured formation enthalpies by 0.07 eV per atom and volumes by 1% on average. Its competing phases and elements may have used any of our builds. Put on one zero, their energies agreed within 0.13 meV per atom in nine of ten, but about one magnetic run in fifty ended in another state."}, "notes": ["A learned potential took the relaxation's first steps, and DFT finished it. No distortion of lower symmetry was looked for, except any that an order of spins or orbitals brings, so the crystal may be unstable against one.", "The values with spin–orbit coupling rest on a further run, with no atom moved and the spins started along c. All the others leave it out.", "The hull is built from a list of measured and predicted phases of these elements, in the same method. Most of those were relaxed by a learned potential and then loosely by DFT, which in a few left the potential's cell as it was.", "In our tests the cohesive energies of 22 transition metals missed by 0.4 eV per atom on average, and a compound carries its elements' errors in proportion.", "A label such as Sr1 counts that element's sites, in the structure's order.", "Our list of phases has no other structure of this formula, so none was compared.", "Its gap is called direct or indirect in the zone of the magnetic cell, which is twice as large as the crystal's primitive cell and folds its bands.", "The magnetic orders were compared without spin–orbit coupling, which is strong on Os, and can change which is lowest.", "r²SCAN can choose the wrong magnetic order, or give one to a crystal that really has none."], "caution": "Some of these results are doubtful; see the notes after them.", "structure": {"cell": {"a": 11.777, "b": 8.906, "c": 5.056, "beta": 114.47}, "sites": [["Sr", "2a", 0, 0, 0], ["Sr", "2b", 0, 0.4993, 0.5], ["Ge", "4c", 0.2415, 0.3366, 0.2269], ["Os", "4c", 0.2499, 0.6661, 0.2647], ["O", "4c", 0.1494, 0.1928, 0.9563], ["O", "4c", 0.1504, 0.3144, 0.4518], ["O", "4c", 0.1496, 0.5019, 0.0264], ["O", "4c", 0.1496, 0.7015, 0.4598], ["O", "4c", 0.1519, 0.0027, 0.5451], ["O", "4c", 0.1543, 0.8115, 0.9667]], "relaxed_in": "r²SCAN", "before_relaxation": {"source": "a calculated one, made by putting other elements into a structure from the Materials Project or the Crystallography Open Database and relaxing it with the learned potential PET-OMat", "space_group": "P312", "cell": {"a": 5.167, "c": 5.426}, "sites": [["Sr", "1a", 0, 0, 0], ["Ge", "1d", "1/3", "2/3", 0.5], ["Os", "1f", "2/3", "1/3", 0.5], ["O", "6l", 0.0012, 0.3824, 0.6974]]}}, "values": {"formation_energy_eV_per_atom": -1.875, "energy_above_hull_meV_per_atom": 14, "cohesive_energy_eV_per_atom": 5.3, "band_gap_eV": 0.61, "gap_is_direct": false, "least_direct_gap_eV": 0.63, "density_g_per_cm3": 6.14, "volume_Å3_per_atom": 13.41, "magnetic_order": "antiferromagnetic", "kind_of_order_is_decided_in_this_method": true, "net_moment_μB_per_formula_unit": 0.0, "formation_energy_with_spin_orbit_eV_per_atom": -1.878, "band_gap_with_spin_orbit_eV": 0.52, "dimensions_of_bonding": 3, "is_polar": true, "nearest_neighbours_Å": {"Os–O": 1.85, "Ge–O": 1.86, "Sr–O": 2.5}, "neighbours": {"Sr1 and Sr2": "6 O at 2.50 to 2.59 Å [SrO₆ octahedron, angles 83 to 98°; more O from 3.45 Å]", "Ge": "6 O at 1.86 to 1.98 Å [GeO₆ octahedron, angles 78 to 100°]", "Os": "6 O (1 at 1.85, 1 at 1.86 and 4 at 1.95 Å) [OsO₆ octahedron, angles 77 to 105°]", "O1, O2, O3, O4, O5 and O6": "1 Ge at 1.86 to 1.98 Å, 1 Os at 1.85 to 1.95 Å (Ge–O–Os 100 to 101°) and 1 Sr at 2.50 to 2.59 Å"}, "shortest_distances_of_other_pairs_Å": {"Ge–Os": 2.94, "Sr–Ge": 3.88, "Sr–Os": 3.9}, "lowest_mixture_of_other_formulas": [{"formula": "SrOs2O6", "space_group": "P-1", "share_of_atoms": 0.333, "formation_energy_eV_per_atom": -1.689, "structure_is_by_analogy": true}, {"formula": "SrGeO3", "space_group": "P-1", "share_of_atoms": 0.309, "formation_energy_eV_per_atom": -2.521, "structure_is_from": "the Materials Project"}, {"formula": "OsO4", "space_group": "C2/c", "share_of_atoms": 0.185, "formation_energy_eV_per_atom": -1.023, "structure_is_from": "the Materials Project"}, {"formula": "SrGe4O9", "space_group": "P321", "share_of_atoms": 0.173, "formation_energy_eV_per_atom": -2.076, "structure_is_from": "the Materials Project"}], "energy_above_that_mixture_meV_per_atom": 14}, "notes_on_the_results": {"notes": ["The crystal's relaxation began in space group P312 with 9 atoms in the primitive cell, and didn't keep that symmetry.", "Through its 6 O, each Sr shares corners with 6 Ge and 6 Os. Through its 6 O, Ge shares edges with 3 Os, and corners with 6 Sr. Through its 6 O, Os shares edges with 3 Ge, and corners with 6 Sr.", "The formation energy is relative to fcc Sr (ferromagnetic in r²SCAN, unlike the real metal; the moments lower that metal by about 8 meV per Sr atom), diamond Ge, hcp Os and O₂ molecules.", "Against the structure on which the magnetic orders were first compared, the lowest one's relaxation strains the crystal by up to 1.3% and shifts atoms by up to 0.12 Å.", "Without a U, the gap in r²SCAN of a compound with moments on an open d shell can be several times too narrow."]}, "run_times": {"relaxation_and_ground_state": ["r²SCAN single point, 9 runs: from 9 s (18 atoms, 108 k-points, spin-polarised, light settings) to 19 s (9 atoms, 5×5×5 k-mesh, spin-polarised, light settings) on 4 vCPUs, summing to 2.1 min.", "r²SCAN single point, 8 runs (spin-polarised): from 11 s (18 atoms, 96 k-points, light settings) to 64 s (36 atoms, 100 k-points) on 16 vCPUs, summing to 3.6 min.", "r²SCAN relaxation, 8 runs (spin-polarised): from 13 s (9 atoms, 448 k-points, 6 steps) to 4.1 min (36 atoms, 98 k-points, 14 steps) on 16 vCPUs, summing to 10 min.", "r²SCAN single point with band energies, 3 runs (36 atoms, spin-polarised): from 21 s (32 k-points, bands at 13 k-points) to 5.5 min (100 k-points, bands at 108 k-points) on 16 vCPUs (AMD EPYC), summing to 9.5 min.", "r²SCAN+SOC single point with band energies (36 atoms, 32 k-points, bands at 13 k-points): 74 s on 16 vCPUs (Intel Xeon).", "Together these used 6.8 vCPU-hours."]}}